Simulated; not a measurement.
{"formula": "Ca5P3F", "space_group": "P6_3/mcm", "property": "orbital make-up of the electronic states", "method": {"name": "r²SCAN, with Löwdin's projections of the states", "program": "our DFT code", "known_error": "In our tests on 61 crystals, our DFT code and VASP agreed within 0.05 eV on a centre and 1 point on a share nine times in ten, but another choice of orbitals often changes a share by 10 to 60% of itself, and typically moves a centre by 0.1 eV, or by 0.3 for an early metal's d and 0.7 for a metal's p."}, "notes": ["Our DFT code projects the states on free atoms' orbitals, made orthogonal by Löwdin's method, and our own script averages over energy, so counts and shares are approximate.", "A shell's centre is the mean energy of the middle 80% of its filled states, over all its element's atoms, and its marks are the means around their 10% and 90% points. Its count includes its share of the bonds, so a formally empty shell has one too.", "What a shell has below the lowest energy that is counted, as in the 2s bands of N, O and F, is left out, so its count can be short.", "Energies are from the valence-band top, and states are counted down to −12 eV. A shell may have gaps between its marks, so its centre is a mean and needn't be a level. Weight in a distant band can pull a mark far out, and the centre too.", "The shares of the highest filled and the lowest empty state are means over any states that are degenerate with them. Those within 0.3 eV can differ, since a flatter band nearby can outweigh that state.", "The rest of the states lies in shells that aren't named, such as most elements' outer s, or in no orbital, as between the atoms. Most metals' empty p shells aren't projected on, so their neighbours' counts and shares take in part of that weight.", "The empty d shell of Ca is projected on for the shares, and not for the counts.", "The d shell of Ca is wide enough to take in part of the neighbours' states, so its weight in the filled states can be too high."], "values": {"filled_shells": {"P 3p": {"electrons_per_atom": 5.0, "centre_eV": -2.37, "lower_mark_eV": -3.5, "upper_mark_eV": -1.4}, "F 2p": {"electrons_per_atom": 5.8, "centre_eV": -7.33, "lower_mark_eV": -7.7, "upper_mark_eV": -7.2}}, "shares_within_0.3_eV_of_the_valence_band_top_percent": {"P 3p": 84, "Ca 3d": 12, "the rest": 3}, "shares_within_0.3_eV_of_the_conduction_band_bottom_percent": {"Ca 3d": 84, "P 3p": 3, "the rest": 13}, "shares_of_the_highest_filled_state_percent": {"P 3p": 94, "Ca 3d": 4, "the rest": 2}, "shares_of_the_lowest_empty_state_percent": {"Ca 3d": 82, "P 3p": 3, "F 2p": 1, "the rest": 14}}, "structure": {"cell": {"a": 8.237, "c": 6.509}, "sites": [["Ca", "4d", "1/3", "2/3", 0], ["Ca", "6g", 0.2468, 0, 0.25], ["P", "6g", 0.6086, 0, 0.25], ["F", "2b", 0, 0, 0]], "relaxed_in": "r²SCAN", "starting_structure": "a calculated one from the Open Quantum Materials Database"}, "ground_state": {"method": "r²SCAN", "program": "our DFT code", "energy_above_hull_meV_per_atom": 0, "magnetic_order": "none"}, "notes_on_the_results": {"notes": ["The remaining notes are on the crystal's structure and ground state.", "At its size, the gap in r²SCAN is typically 20 to 40% too narrow, by our tests, and can be under half the real one."]}, "run_times": {"this_property": ["Our DFT code, r²SCAN single point with density of states, 2 runs (18 atoms, 4×4×4 k-mesh, 576-point k-mesh for the density of states): 16 to 17 s each on 16 vCPUs (AMD EPYC).", "Of these, the runs added for the analysis of the shells (methods run: r²SCAN) used 4.3 vCPU-minutes.", "Of these, the runs added for the analysis of the band edges (methods run: r²SCAN) used 4.5 vCPU-minutes.", "A calculation may also rest on runs that weren't added for it."]}}